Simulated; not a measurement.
{"formula": "LuScO2", "space_group": "R-3m", "property": "relaxed structure and formation energy", "method": {"name": "r²SCAN", "program": "dft", "known_error": "On oxides and halides in our tests, it missed measured formation enthalpies by 0.07 eV per atom and volumes by 1% on average. Its competing phases and elements may have used any of our builds. Put on one zero, their energies agreed within 0.13 meV per atom in nine of ten, but about one magnetic run in fifty ended in another state."}, "notes": ["A learned potential took the relaxation's first steps, and DFT finished it. No distortion of lower symmetry was looked for, except any that an order of spins or orbitals brings, so the crystal may be unstable against one.", "The hull is built from a list of measured and predicted phases of these elements, in the same method. Most of those were relaxed by a learned potential and then loosely by DFT, which in a few left the potential's cell as it was.", "In our tests the cohesive energies of 22 transition metals missed by 0.4 eV per atom on average, and a compound carries its elements' errors in proportion.", "The formation energy is relative to hcp Lu (ferromagnetic in r²SCAN, unlike the real metal; the moments lower that metal by about 25 meV per Lu atom), hcp Sc (ferromagnetic in r²SCAN, unlike the real metal; the moments lower that metal by about 40 meV per Sc atom) and O₂ molecules.", "Our list of phases has no other structure of this formula, so none was compared."], "caution": "Some of these results are doubtful; see the notes after them.", "values": {"formation_energy_eV_per_atom": -3.138, "energy_above_hull_meV_per_atom": 79, "cohesive_energy_eV_per_atom": 6.65, "band_gap_eV": 0.0, "states_at_fermi_level_per_eV_per_atom": 0.18, "unenhanced_sommerfeld_coefficient_mJ_per_K2_per_mol_of_atoms": 0.42, "density_g_per_cm3": 6.6, "volume_Å3_per_atom": 15.86, "magnetic_order": "none", "dimensions_of_bonding": 3, "is_polar": false, "nearest_neighbours_Å": {"Sc–O": 2.02, "Lu–O": 2.25}, "neighbours": {"Lu": "6 O at 2.25 Å [LuO₆ octahedron, angles 79 to 101°]", "Sc": "2 O at 2.02 Å (180° apart) and 6 Sc at 3.47 Å", "O": "1 Sc at 2.02 Å and 3 Lu at 2.25 Å"}, "shortest_distances_of_other_pairs_Å": {"Lu–Lu": 3.47, "Lu–Sc": 3.65}, "lowest_mixture_of_other_formulas": [{"formula": "Lu3ScO6", "space_group": "R-3", "share_of_atoms": 0.833, "formation_energy_eV_per_atom": -3.86, "structure_is_by_analogy": true}, {"formula": "Sc", "share_of_atoms": 0.167}], "energy_above_that_mixture_meV_per_atom": 79}, "structure": {"cell": {"a": 3.466, "c": 18.294}, "sites": [["Lu", "3a", 0, 0, 0], ["Sc", "3b", 0, 0, 0.5], ["O", "6c", 0, 0, 0.3894]], "relaxed_in": "r²SCAN", "before_relaxation": {"source": "a calculated one from the Alexandria database", "space_group": "R-3m", "cell": {"a": 3.468, "c": 18.368}, "sites": [["Lu", "3a", 0, 0, 0], ["Sc", "3b", 0, 0, 0.5], ["O", "6c", 0, 0, 0.3892]]}}, "notes_on_the_results": {"notes": ["The states at the Fermi level are averaged over about 0.1 eV. Its bands overlap so little that this average may be what gives it most of them, so they and the Sommerfeld coefficient are only rough.", "Through its 6 O, Lu shares edges with 6 Lu. That count leaves out Sc.", "No lower state came from starting with parallel or opposed spins.", "It has no gap, as the valence and conduction bands overlap, by at least 0.19 eV.", "Its bands, in r²SCAN, touch or overlap only slightly, and that functional can close a real gap."]}, "run_times": {"relaxation_and_ground_state": ["The learned potential PET-MAD, first guess at the structure, which DFT may not use (4 atoms): 19 s on 4 vCPUs (AMD EPYC).", "r²SCAN single point, 7 runs: from 3 s (4 atoms, 338 k-points, light settings) to 9 s (4 atoms, 338 k-points, spin-polarised, light settings) on 4 vCPUs, summing to 33 s.", "r²SCAN single point (8 atoms, 196 k-points, spin-polarised, light settings): 5 s on 16 vCPUs (AMD EPYC).", "r²SCAN single point (8 atoms, 196 k-points, spin-polarised, light settings): 3 s on one H100 GPU.", "r²SCAN relaxation, 2 runs (4 atoms): 5 s (256 k-points, 5 steps) and 30 s (4,000 k-points, 4 steps) on 4 vCPUs (Intel Xeon 6975P-C).", "r²SCAN relaxation (4 atoms, 578 k-points, 4 steps): 4 s on 16 vCPUs (AMD EPYC).", "r²SCAN single point with band energies, 3 runs (4 atoms, 864 k-points): from 4 s (bands at 29 k-points) to 13 s (bands at 396 k-points) on 4 vCPUs, summing to 21 s.", "r²SCAN single point with band energies (4 atoms, 864 k-points, bands at 1,260 k-points): 5 s on 16 vCPUs (AMD EPYC).", "Together these used 11 vCPU-minutes and 3 s of an H100."]}}